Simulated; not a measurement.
{"formula": "Na(O2)2", "space_group": "P4/mbm", "property": "Bader charges", "method": {"name": "r²SCAN, with Bader's analysis of the density", "program": "our DFT code", "known_error": "In our tests on over 100 crystals, our DFT code's and VASP's mean charges of an element differed by 0.01 e in the median, and by about 0.3 e at most, in perchlorates, where our DFT code's match a calculation with all the electrons."}, "notes": ["A Bader charge is not an oxidation state: in a salt it's usually smaller, and in an alloy it also counts how the atoms share the space.", "Our own script averages the atoms' charges, and gives any maximum of the density on a bond between two like atoms of a non-metal or metalloid to those atoms.", "The remaining notes are on the crystal's structure and ground state.", "Where the moments lie on non-metals, the gap in r²SCAN can be far narrower than a hybrid functional's.", "r²SCAN can choose the wrong magnetic order, or give one to a crystal that really has none."], "caution": "The crystal's structure or ground state is in some doubt; see the notes after the results.", "values": {"mean_charges_e": {"Na": 0.9, "O": -0.22}, "mean_basin_volumes_Å3": {"Na": 8.3, "O": 13.8}}, "structure": {"cell": {"a": 5.586, "c": 4.098}, "sites": [["Na", "2a", 0, 0, 0], ["O", "8k", 0.2139, 0.7139, 0.3467]], "relaxed_in": "r²SCAN", "starting_structure": "a calculated one from the Alexandria database"}, "ground_state": {"method": "r²SCAN", "program": "our DFT code", "energy_above_hull_meV_per_atom": 0, "magnetic_order": "antiferromagnetic"}, "notes_on_the_results": {"notes": ["The remaining notes are on the crystal's structure and ground state.", "In its magnetic order, a distortion strains the crystal by up to 1.8% and shifts atoms by up to 0.09 Å, which is averaged out in the structure that is given."]}, "run_times": {"this_property": ["Our DFT code, r²SCAN single point with Bader charges (20 atoms, 384 k-points, spin-polarised): 51 s on 16 vCPUs (Intel Xeon)."]}}